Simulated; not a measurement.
{"formula": "Ta4AlC3", "space_group": "P6_3/mmc", "property": "relaxed structure and ground state", "method": {"name": "r²SCAN0", "program": "dft", "in_general": "The crystal is relaxed with density functional theory in a plane-wave PAW code, using r²SCAN0, a hybrid of r²SCAN with a quarter of exact exchange, with spin. DFT starts from a learned potential's guess (PET-MAD or PET-OMat) where that lies near the starting structure, and from the starting structure too where the guess goes far. A few collinear magnetic orders are tried wherever a moment survives, and the relaxation keeps the starting symmetry unless such an order lowers it. All this is at 0 K, for perfectly ordered crystals, without zero-point energy, spin–orbit coupling, a Hubbard U or long-range dispersion forces. Here r²SCAN relaxes each crystal first and searches its magnetic orders. r²SCAN0 then relaxes it again on a coarser k-mesh, and its energy is corrected to the usual mesh by the change that r²SCAN shows between the two. In HSE06, where we tested it, that leaves an error of about 2 meV per atom in an insulator, and up to 20 in a metal. Where both functionals give a crystal no moments and a gap of over 0.15 eV, and r²SCAN shows that the coarser mesh displaces its structure, that is corrected in the same way.", "caveats": ["Two forms have this group. This is β, with some Ta in trigonal prisms of C, and α is calculated apart."]}, "notes": ["r²SCAN0 began from r²SCAN's result, and ran on a coarser k-mesh. Its energy is corrected to the usual mesh by the change that r²SCAN shows between the two, which in a metal leaves it uncertain by 5 to 20 meV per atom."], "structure": {"cell": {"a": 3.074, "c": 24.526}, "sites": [["Ta", "4f", "1/3", "2/3", 0.0546], ["Ta", "4f", "1/3", "2/3", 0.6594], ["Al", "2c", "1/3", "2/3", 0.25], ["C", "2a", 0, 0, 0], ["C", "4e", 0, 0, 0.1102]], "relaxed_in": "r²SCAN0", "starting_structure": "a calculated one from the Materials Project", "before_relaxation": {"space_group": "P6_3/mmc", "cell": {"a": 3.108, "c": 24.682}, "sites": [["Ta", "4f", "1/3", "2/3", 0.0546], ["Ta", "4f", "1/3", "2/3", 0.6592], ["Al", "2c", "1/3", "2/3", 0.25], ["C", "2a", 0, 0, 0], ["C", "4e", 0, 0, 0.1103]]}}, "values": {"volume_Å3_per_atom": 12.54, "density_g_per_cm3": 13.02, "formation_energy_eV_per_atom": -0.665, "band_gap_eV": 0.0, "magnetic_order": "none"}, "notes_on_the_results": {"notes": ["Relaxed Ta₄AlC₃: space group P6_3/mmc, 16 atoms in the primitive cell, 12.54 Å³ per atom, 13.02 g/cm³", "Neighbours: Ta1 has 6 C (3 at 2.22 and 3 at 2.24 Å) and 12 Ta (6 at 3.07, 3 at 3.12 and 3 at 3.21 Å) [TaC₆ trigonal prism]. Ta2 has 3 C at 2.15 Å, 3 Al at 2.84 Å and 9 Ta (6 at 3.07 and 3 at 3.12 Å). Al has 6 Ta at 2.84 Å and 6 Al at 3.07 Å [anticuboctahedron]. C1 has 6 Ta at 2.22 Å. C2 has 6 Ta (3 at 2.15 and 3 at 2.24 Å).", "Formation energy: −0.665 eV per atom, from bcc Ta (space group Im-3m), fcc Al (space group Fm-3m) and graphite (space group P6_3/mmc).", "Magnetism: no moments. No lower state with moments came from a search in r²SCAN, or from a start with high spins in r²SCAN0.", "r²SCAN had relaxed the crystal to 12.71 Å³ per atom.", "Band gap (r²SCAN0): none, so it is a metal."]}, "run_times": {"this_calculation": ["The learned potential PET-MAD, first guess at the structure, which DFT may not use (16 atoms): 8 s on 4 vCPUs (AMD EPYC).", "r²SCAN single point, 7 runs (16 atoms): from 5 s (64 k-points) to 34 s (288 k-points, spin-polarised, light settings) on 4 vCPUs (AMD EPYC), summing to 1.9 min.", "r²SCAN relaxation, 2 runs (16 atoms, 6 steps): 45 s (512 k-points) and 46 s (288 k-points) on 16 vCPUs (Intel Xeon).", "r²SCAN0 single point, 3 runs (16 atoms, 64 k-points): from 67 s to 2.3 min (spin-polarised) on 16 vCPUs (Intel Xeon), summing to 5.5 min.", "r²SCAN0 relaxation (16 atoms, 64 k-points, 6 steps): 3.4 min on 16 vCPUs (Intel Xeon).", "Together these used 2.9 vCPU-hours."]}}